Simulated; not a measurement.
{"material": "amorphous Sc₀.₉Sr₀.₁O₁.₄₅ on GaN", "family": "amorphous insulators on GaN and silicon carbide", "design": {"channel": "GaN", "host": "Sc", "guest": "Sr", "share": 0.1, "nitrogen": 0}, "what": "one periodic stack of amorphous Sc₀.₉Sr₀.₁O₁.₄₅ and GaN(0001), with two interfaces", "formula": "Ga120Sc42Sr5H18N120O77", "method": "Quenched from the melt with the learned potential PET-MAD, and partly relaxed in r²SCAN with the channel's inner planes held. The barriers use this stack's line-up, HSE06 edges for the channel, and dielectric-dependent PBE0 edges for the vibrating glass. The channel is two mirrored halves, whose backs are capped with hydrogen and face each other across a gap.", "check_against_measurements": {"summary": "Barriers for holes were compared with 18 photoemission values from three groups, mostly of simple oxides on GaN. A change of insulator within one group's values was 0.63 eV off, against 1.03 eV for predicting no change, but among the metal oxides alone it was hardly better than predicting no change. Barriers for electrons failed the same check (1.6 eV off, no better than no change), and oxynitrides, the interface's own dipole and the other properties are unchecked.", "properties": {"barrier for holes": {"bar": "missed, with an error in a change of 0.63 eV, where 0.5 was allowed and predicting no change gives 1.03", "least_change_taken_as_resolved": "0.65 eV"}}, "failed": {"barrier for electrons": "an error in a change of 1.63 eV, against a bar of 0.50 and 1.60 for predicting no change"}}, "known_limit": "Against 12 measured cases on GaN and SiC, ten of this method's conduction edges were within about 0.8 eV, as often high as low. MgO's was about 3 eV too low, and that of an oxide of Al and Ti 1.5 eV too high. So a change in the barrier for electrons between insulators was no better than predicting none.", "caveats": ["By our own rule, a cell is partly crystallised if its cations' strongest Bragg peak is over half a perfect crystal's. Glassy ones have 0.15 to 0.4 of it, and some lie between.", "The hybrid's gaps of these glasses can miss those of real films by about 2 eV either way. Silica's is 9.9 eV against a measured 8.9 (Afanas'ev and Stesmans, 2000), and MgO's barriers on GaN are 2.3 eV for holes and 0.1 for electrons, against a measured 1.2 and 2.8 (Supardan and colleagues, 2019)."], "quench_ps": 13.8, "partly_crystallised": false, "strongest_bragg_peak_of_the_cations": 0.363, "barriers_ev": {"electrons": 1.635, "holes": 1.124}, "r2scan_gap_at_one_k_point_ev": 2.417, "largest_force_left_ev_angstrom": 0.058, "structure_from_learned_potential": {"lattice_angstrom": [[9.567, 5.524, 0.0], [-9.567, 5.524, 0.0], [0.0, 0.0, 46.686]], "sites_fractional": [["Ga", 0.0015, 0.502, 0.601], ["Ga", 0.1669, 0.8345, 0.6015], ["Ga", 0.9991, 0.9996, 0.5998], ["Ga", 0.1663, 0.3347, 0.5998], ["Ga", 0.334, 0.6687, 0.6002], ["Ga", 0.3343, 0.1671, 0.5995], ["Ga", 0.502, 0.5023, 0.6005], ["Ga", 0.6668, 0.8336, 0.6014], ["Ga", 0.5004, 0.0021, 0.6023], ["Ga", 0.6681, 0.3341, 0.6005], ["Ga", 0.8334, 0.6682, 0.6018], ["Ga", 0.8333, 0.1681, 0.6012], ["N", 0.1671, 0.6678, 0.5871], ["N", 0.334, 0.9995, 0.5875], ["N", 0.1661, 0.1672, 0.5868], ["N", 0.3346, 0.5015, 0.5871], ["N", 0.5013, 0.8357, 0.5876], ["N", 0.502, 0.3357, 0.5869], ["N", 0.6681, 0.6686, 0.5873], ["N", 0.8323, 0.0008, 0.5874], ["N", 0.6667, 0.1669, 0.5873], ["N", 0.8347, 0.5023, 0.5876], ["N", 0.9997, 0.833, 0.5872], ["N", 0.9992, 0.3345, 0.5871], ["Ga", 0.1667, 0.6669, 0.5454], ["Ga", 0.3336, 0.9994, 0.5456], ["Ga", 0.1666, 0.1667, 0.545], ["Ga", 0.3337, 0.5003, 0.5452], ["Ga", 0.5005, 0.8341, 0.5457], ["Ga", 0.5005, 0.3339, 0.5452], ["Ga", 0.6673, 0.6672, 0.5455], ["Ga", 0.8329, 0.0001, 0.5455], ["Ga", 0.6665, 0.1664, 0.5456], ["Ga", 0.8336, 0.5005, 0.5456], ["Ga", 1.0, 0.833, 0.5454], ["Ga", 0.9996, 0.3335, 0.5453], ["N", 0.0, 0.5, 0.5316], ["N", 0.1667, 0.8333, 0.5316], ["N", 0.0, 0.0, 0.5316], ["N", 0.1667, 0.3333, 0.5316], ["N", 0.3333, 0.6667, 0.5316], ["N", 0.3333, 0.1667, 0.5316], ["N", 0.5, 0.5, 0.5316], ["N", 0.6667, 0.8333, 0.5316], ["N", 0.5, 0.0, 0.5316], ["N", 0.6667, 0.3333, 0.5316], ["N", 0.8333, 0.6667, 0.5316], ["N", 0.8333, 0.1667, 0.5316], ["Ga", 0.0, 0.5, 0.4897], ["Ga", 0.1667, 0.8333, 0.4897], ["Ga", 0.0, 0.0, 0.4897], ["Ga", 0.1667, 0.3333, 0.4897], ["Ga", 0.3333, 0.6667, 0.4897], ["Ga", 0.3333, 0.1667, 0.4897], ["Ga", 0.5, 0.5, 0.4897], ["Ga", 0.6667, 0.8333, 0.4897], ["Ga", 0.5, 0.0, 0.4897], ["Ga", 0.6667, 0.3333, 0.4897], ["Ga", 0.8333, 0.6667, 0.4897], ["Ga", 0.8333, 0.1667, 0.4897], ["N", 0.1667, 0.6667, 0.476], ["N", 0.3333, 1.0, 0.476], ["N", 0.1667, 0.1667, 0.476], ["N", 0.3333, 0.5, 0.476], ["N", 0.5, 0.8333, 0.476], ["N", 0.5, 0.3333, 0.476], ["N", 0.6667, 0.6667, 0.476], ["N", 0.8333, 1.0, 0.476], ["N", 0.6667, 0.1667, 0.476], ["N", 0.8333, 0.5, 0.476], ["N", 0.0, 0.8333, 0.476], ["N", 1.0, 0.3333, 0.476], ["Ga", 0.1667, 0.6667, 0.4341], ["Ga", 0.3333, 1.0, 0.4341], ["Ga", 0.1667, 0.1667, 0.4341], ["Ga", 0.3333, 0.5, 0.4341], ["Ga", 0.5, 0.8333, 0.4341], ["Ga", 0.5, 0.3333, 0.4341], ["Ga", 0.6667, 0.6667, 0.4341], ["Ga", 0.8333, 1.0, 0.4341], ["Ga", 0.6667, 0.1667, 0.4341], ["Ga", 0.8333, 0.5, 0.4341], ["Ga", 0.0, 0.8333, 0.4341], ["Ga", 1.0, 0.3333, 0.4341], ["N", 0.0, 0.5, 0.4204], ["N", 0.1667, 0.8333, 0.4204], ["N", 0.0, 0.0, 0.4204], ["N", 0.1667, 0.3333, 0.4204], ["N", 0.3333, 0.6667, 0.4204], ["N", 0.3333, 0.1667, 0.4204], ["N", 0.5, 0.5, 0.4204], ["N", 0.6667, 0.8333, 0.4204], ["N", 0.5, 0.0, 0.4204], ["N", 0.6667, 0.3333, 0.4204], ["N", 0.8333, 0.6667, 0.4204], ["N", 0.8333, 0.1667, 0.4204], ["Ga", 0.0, 0.5, 0.3785], ["Ga", 0.1667, 0.8333, 0.3785], ["Ga", 0.0, 0.0, 0.3785], ["Ga", 0.1667, 0.3333, 0.3785], ["Ga", 0.3333, 0.6667, 0.3785], ["Ga", 0.3333, 0.1667, 0.3785], ["Ga", 0.5, 0.5, 0.3785], ["Ga", 0.6667, 0.8333, 0.3785], ["Ga", 0.5, 0.0, 0.3785], ["Ga", 0.6667, 0.3333, 0.3785], ["Ga", 0.8333, 0.6667, 0.3785], ["Ga", 0.8333, 0.1667, 0.3785], ["N", 0.1667, 0.6667, 0.3648], ["N", 0.3333, 1.0, 0.3648], ["N", 0.1667, 0.1667, 0.3648], ["N", 0.3333, 0.5, 0.3648], ["N", 0.5, 0.8333, 0.3648], ["N", 0.5, 0.3333, 0.3648], ["N", 0.6667, 0.6667, 0.3648], ["N", 0.8333, 1.0, 0.3648], ["N", 0.6667, 0.1667, 0.3648], ["N", 0.8333, 0.5, 0.3648], ["N", 0.0, 0.8333, 0.3648], ["N", 1.0, 0.3333, 0.3648], ["H", 0.3333, 1.0, 0.3429], ["H", 0.1667, 0.1667, 0.3429], ["H", 0.3333, 0.5, 0.3429], ["H", 0.5, 0.8333, 0.3429], ["H", 0.6667, 0.6667, 0.3429], ["H", 0.6667, 0.1667, 0.3429], ["H", 0.8333, 0.5, 0.3429], ["H", 0.0, 0.8333, 0.3429], ["H", 1.0, 0.3333, 0.3429], ["Ga", 0.9992, 0.5017, 0.0005], ["Ga", 0.1648, 0.8341, 0.0009], ["Ga", 0.9994, 0.0026, 0.9991], ["Ga", 0.1649, 0.3341, 0.0002], ["Ga", 0.3324, 0.6693, 0.9999], ["Ga", 0.3308, 0.1693, 0.9999], ["Ga", 0.4978, 0.5001, 0.0012], ["Ga", 0.6662, 0.834, 0.9998], ["Ga", 0.5014, 0.0016, 0.9997], ["Ga", 0.6634, 0.3349, 0.999], ["Ga", 0.8343, 0.668, 0.0005], ["Ga", 0.8304, 0.1656, 1.0], ["N", 0.166, 0.6683, 0.0138], ["N", 0.3332, 0.0015, 0.0131], ["N", 0.164, 0.167, 0.0139], ["N", 0.331, 0.5024, 0.0139], ["N", 0.4997, 0.8342, 0.0134], ["N", 0.4974, 0.3331, 0.0137], ["N", 0.6668, 0.6681, 0.0138], ["N", 0.8327, 0.0003, 0.0134], ["N", 0.6648, 0.1677, 0.0136], ["N", 0.8322, 0.5013, 0.0138], ["N", 0.0001, 0.8368, 0.0136], ["N", 0.9977, 0.3333, 0.0135], ["Ga", 0.1668, 0.6667, 0.0557], ["Ga", 0.3338, 0.0004, 0.0553], ["Ga", 0.1663, 0.1665, 0.0555], ["Ga", 0.333, 0.5004, 0.0556], ["Ga", 0.5002, 0.8335, 0.0554], ["Ga", 0.5, 0.3331, 0.0555], ["Ga", 0.667, 0.6671, 0.0556], ["Ga", 0.8336, 0.0001, 0.0554], ["Ga", 0.6665, 0.1669, 0.0553], ["Ga", 0.833, 0.5, 0.0555], ["Ga", 0.0, 0.8341, 0.0556], ["Ga", 0.9998, 0.3331, 0.0555], ["N", 0.0, 0.5, 0.0693], ["N", 0.1667, 0.8333, 0.0693], ["N", 0.0, 0.0, 0.0693], ["N", 0.1667, 0.3333, 0.0693], ["N", 0.3333, 0.6667, 0.0693], ["N", 0.3333, 0.1667, 0.0693], ["N", 0.5, 0.5, 0.0693], ["N", 0.6667, 0.8333, 0.0693], ["N", 0.5, 0.0, 0.0693], ["N", 0.6667, 0.3333, 0.0693], ["N", 0.8333, 0.6667, 0.0693], ["N", 0.8333, 0.1667, 0.0693], ["Ga", 0.0, 0.5, 0.1113], ["Ga", 0.1667, 0.8333, 0.1113], ["Ga", 0.0, 0.0, 0.1113], ["Ga", 0.1667, 0.3333, 0.1113], ["Ga", 0.3333, 0.6667, 0.1113], ["Ga", 0.3333, 0.1667, 0.1113], ["Ga", 0.5, 0.5, 0.1113], ["Ga", 0.6667, 0.8333, 0.1113], ["Ga", 0.5, 0.0, 0.1113], ["Ga", 0.6667, 0.3333, 0.1113], ["Ga", 0.8333, 0.6667, 0.1113], ["Ga", 0.8333, 0.1667, 0.1113], ["N", 0.1667, 0.6667, 0.125], ["N", 0.3333, 1.0, 0.125], ["N", 0.1667, 0.1667, 0.125], ["N", 0.3333, 0.5, 0.125], ["N", 0.5, 0.8333, 0.125], ["N", 0.5, 0.3333, 0.125], ["N", 0.6667, 0.6667, 0.125], ["N", 0.8333, 1.0, 0.125], ["N", 0.6667, 0.1667, 0.125], ["N", 0.8333, 0.5, 0.125], ["N", 0.0, 0.8333, 0.125], ["N", 1.0, 0.3333, 0.125], ["Ga", 0.1667, 0.6667, 0.1669], ["Ga", 0.3333, 1.0, 0.1669], ["Ga", 0.1667, 0.1667, 0.1669], ["Ga", 0.3333, 0.5, 0.1669], ["Ga", 0.5, 0.8333, 0.1669], ["Ga", 0.5, 0.3333, 0.1669], ["Ga", 0.6667, 0.6667, 0.1669], ["Ga", 0.8333, 1.0, 0.1669], ["Ga", 0.6667, 0.1667, 0.1669], ["Ga", 0.8333, 0.5, 0.1669], ["Ga", 0.0, 0.8333, 0.1669], ["Ga", 1.0, 0.3333, 0.1669], ["N", 0.0, 0.5, 0.1806], ["N", 0.1667, 0.8333, 0.1806], ["N", 0.0, 0.0, 0.1806], ["N", 0.1667, 0.3333, 0.1806], ["N", 0.3333, 0.6667, 0.1806], ["N", 0.3333, 0.1667, 0.1806], ["N", 0.5, 0.5, 0.1806], ["N", 0.6667, 0.8333, 0.1806], ["N", 0.5, 0.0, 0.1806], ["N", 0.6667, 0.3333, 0.1806], ["N", 0.8333, 0.6667, 0.1806], ["N", 0.8333, 0.1667, 0.1806], ["Ga", 0.0, 0.5, 0.2225], ["Ga", 0.1667, 0.8333, 0.2225], ["Ga", 0.0, 0.0, 0.2225], ["Ga", 0.1667, 0.3333, 0.2225], ["Ga", 0.3333, 0.6667, 0.2225], ["Ga", 0.3333, 0.1667, 0.2225], ["Ga", 0.5, 0.5, 0.2225], ["Ga", 0.6667, 0.8333, 0.2225], ["Ga", 0.5, 0.0, 0.2225], ["Ga", 0.6667, 0.3333, 0.2225], ["Ga", 0.8333, 0.6667, 0.2225], ["Ga", 0.8333, 0.1667, 0.2225], ["N", 0.1667, 0.6667, 0.2362], ["N", 0.3333, 1.0, 0.2362], ["N", 0.1667, 0.1667, 0.2362], ["N", 0.3333, 0.5, 0.2362], ["N", 0.5, 0.8333, 0.2362], ["N", 0.5, 0.3333, 0.2362], ["N", 0.6667, 0.6667, 0.2362], ["N", 0.8333, 1.0, 0.2362], ["N", 0.6667, 0.1667, 0.2362], ["N", 0.8333, 0.5, 0.2362], ["N", 0.0, 0.8333, 0.2362], ["N", 1.0, 0.3333, 0.2362], ["H", 0.3333, 1.0, 0.2581], ["H", 0.1667, 0.1667, 0.2581], ["H", 0.3333, 0.5, 0.2581], ["H", 0.5, 0.8333, 0.2581], ["H", 0.6667, 0.6667, 0.2581], ["H", 0.6667, 0.1667, 0.2581], ["H", 0.8333, 0.5, 0.2581], ["H", 0.0, 0.8333, 0.2581], ["H", 1.0, 0.3333, 0.2581], ["O", 0.9978, 0.9974, 0.6398], ["Sr", 0.1679, 0.2418, 0.7277], ["O", 0.2156, 0.6789, 0.7512], ["Sc", 0.168, 0.6736, 0.665], ["O", 0.3188, 0.9973, 0.8507], ["O", 0.029, 0.4653, 0.8533], ["Sc", 0.4968, 0.3298, 0.6622], ["Sc", 0.15, 0.6552, 0.9354], ["O", 0.8383, 0.339, 0.6852], ["Sc", 0.6706, 0.1704, 0.6675], ["Sc", 0.3428, 0.0056, 0.6935], ["O", 0.4041, 0.2125, 0.8046], ["Sc", 0.8293, 0.015, 0.9345], ["Sc", 0.1572, 0.8995, 0.8188], ["O", 0.9976, 0.0087, 0.9583], ["Sr", 0.7212, 0.9222, 0.7387], ["O", 0.7634, 0.8333, 0.8447], ["Sc", 0.6652, 0.6497, 0.9403], ["Sc", 0.6981, 0.9429, 0.8147], ["Sc", 0.0246, 0.3191, 0.8261], ["O", 0.3364, 0.1782, 0.6386], ["O", 0.4529, 0.3437, 0.8518], ["O", 0.1627, 0.3058, 0.7992], ["Sc", 0.0514, 0.3665, 0.8905], ["O", 0.2739, 0.6308, 0.8043], ["Sc", 0.2656, 0.2478, 0.8291], ["O", 0.1593, 0.8314, 0.96], ["O", 0.0049, 0.5033, 0.6411], ["O", 0.6676, 0.831, 0.6416], ["Sc", 0.9899, 0.8384, 0.9354], ["O", 0.6696, 0.3329, 0.6403], ["Sc", 0.2024, 0.8767, 0.8835], ["O", 0.3103, 0.1513, 0.9603], ["Sc", 0.3994, 0.8089, 0.7817], ["O", 0.1044, 0.046, 0.8258], ["O", 0.0056, 0.6751, 0.6878], ["O", 0.6526, 0.574, 0.7387], ["O", 0.4901, 0.734, 0.7531], ["O", 0.8743, 0.1213, 0.8227], ["O", 0.8368, 0.1701, 0.6413], ["O", 0.5095, 0.6636, 0.9171], ["O", 0.3179, 0.9402, 0.7919], ["O", 0.4855, 0.9852, 0.9597], ["O", 0.002, 0.5037, 0.9606], ["O", 0.1018, 0.7459, 0.8492], ["Sc", 0.77, 0.2242, 0.7781], ["Sc", 0.4958, 0.5309, 0.761], ["Sc", 0.3322, 0.5032, 0.9388], ["O", 0.1342, 0.0519, 0.7632], ["Sr", 0.3147, 0.6735, 0.8546], ["O", 0.8222, 0.1624, 0.9601], ["Sc", 0.9757, 0.5724, 0.8238], ["O", 0.5196, 0.196, 0.69], ["Sc", 0.1709, 0.1639, 0.6612], ["O", 0.4256, 0.3155, 0.7463], ["O", 0.1653, 0.3379, 0.6396], ["O", 0.1697, 0.0013, 0.9111], ["O", 0.7956, 0.5409, 0.8416], ["O", 0.1609, 0.0052, 0.6873], ["O", 0.0223, 0.7044, 0.9076], ["O", 0.325, 0.8474, 0.9113], ["Sc", 0.7877, 0.7158, 0.812], ["Sc", 0.1734, 0.1861, 0.9346], ["O", 0.195, 0.5352, 0.9094], ["O", 0.6227, 0.0079, 0.7801], ["Sc", 0.5034, 0.8398, 0.9341], ["O", 0.8325, 0.8386, 0.6874], ["O", 0.8072, 0.8798, 0.7877], ["O", 0.6646, 0.489, 0.6853], ["O", 0.6087, 0.548, 0.799], ["Sc", 0.658, 0.7765, 0.8833], ["O", 0.316, 0.3528, 0.9113], ["Sc", 0.3353, 0.6519, 0.7215], ["O", 0.4985, 0.8848, 0.827], ["Sc", 0.3343, 0.4986, 0.6635], ["O", 0.1824, 0.3357, 0.9611], ["O", 0.6759, 0.3424, 0.9603], ["O", 0.8416, 0.6907, 0.961], ["Sc", 0.6675, 0.6674, 0.6701], ["O", 0.1534, 0.8208, 0.6407], ["O", 0.4887, 0.6653, 0.6878], ["Sc", 0.5046, 0.8403, 0.6644], ["O", 0.3259, 0.6739, 0.9593], ["O", 0.6706, 0.999, 0.6875], ["O", 0.6593, 0.2387, 0.8161], ["O", 0.1337, 0.2893, 0.8579], ["O", 0.0089, 0.1708, 0.685], ["Sc", 0.3271, 0.9985, 0.9424], ["O", 0.4994, 0.5153, 0.9621], ["Sc", 0.615, 0.3836, 0.7268], ["Sc", 0.4774, 0.4643, 0.8845], ["Sr", 0.9722, 0.034, 0.8682], ["O", 0.9791, 0.7353, 0.7986], ["O", 0.9697, 0.4222, 0.7947], ["O", 0.8735, 0.3918, 0.9026], ["Sr", 0.0817, 0.8011, 0.7433], ["O", 0.3352, 0.6712, 0.6401], ["O", 0.6993, 0.3048, 0.7517], ["O", 0.1815, 0.5097, 0.6875], ["Sc", 0.9966, 0.0806, 0.7875], ["O", 0.4951, 0.6225, 0.8626], ["O", 0.3371, 0.8122, 0.6903], ["O", 0.5058, 0.5077, 0.6406], ["O", 0.5136, 0.005, 0.6419], ["O", 0.3238, 0.9909, 0.7337], ["O", 0.6673, 0.8399, 0.9596], ["Sc", 0.1641, 0.4998, 0.7744], ["O", 0.8379, 0.8449, 0.9112], ["O", 0.6813, 0.5555, 0.9006], ["O", 0.2857, 0.4765, 0.745], ["O", 0.3283, 0.3297, 0.6833], ["O", 0.9156, 0.1584, 0.7602], ["O", 0.6604, 0.9418, 0.9051], ["Sc", 0.8515, 0.5474, 0.8862], ["Sc", 0.5935, 0.3796, 0.8208], ["Sc", 0.8376, 0.0033, 0.6657], ["O", 0.8306, 0.668, 0.6419], ["Sc", 0.3419, 0.1232, 0.7646], ["O", 0.9932, 0.1741, 0.9111], ["Sc", 0.8291, 0.3361, 0.9438], ["Sc", 0.4751, 0.0574, 0.8217], ["Sc", 0.0027, 0.3368, 0.6672], ["Sc", 0.8385, 0.5028, 0.6663], ["Sc", 0.0032, 0.836, 0.666]]}, "structure_after_r2scan": {"lattice_angstrom": [[9.567, 5.524, 0.0], [-9.567, 5.524, 0.0], [0.0, 0.0, 46.686]], "sites_fractional": [["Ga", 0.0026, 0.5004, 0.6012], ["Ga", 0.168, 0.8329, 0.6017], ["Ga", 0.0003, 0.998, 0.6001], ["Ga", 0.1673, 0.3332, 0.5999], ["Ga", 0.335, 0.6672, 0.6003], ["Ga", 0.3355, 0.1655, 0.5997], ["Ga", 0.5032, 0.5009, 0.6006], ["Ga", 0.6679, 0.832, 0.6015], ["Ga", 0.5015, 0.0007, 0.6026], ["Ga", 0.6693, 0.3325, 0.6006], ["Ga", 0.8346, 0.6667, 0.602], ["Ga", 0.8344, 0.1666, 0.6014], ["N", 0.1681, 0.6665, 0.5872], ["N", 0.3351, 0.998, 0.5876], ["N", 0.1672, 0.1658, 0.5869], ["N", 0.3357, 0.5001, 0.5872], ["N", 0.5025, 0.8346, 0.5877], ["N", 0.5032, 0.3343, 0.587], ["N", 0.6694, 0.6673, 0.5874], ["N", 0.8336, 0.9995, 0.5876], ["N", 0.6678, 0.1655, 0.5875], ["N", 0.8358, 0.501, 0.5878], ["N", 0.0008, 0.8317, 0.5874], ["N", 0.0002, 0.3331, 0.5873], ["Ga", 0.1667, 0.6667, 0.5455], ["Ga", 0.3338, 0.9992, 0.5457], ["Ga", 0.1666, 0.1665, 0.5452], ["Ga", 0.3338, 0.5002, 0.5454], ["Ga", 0.5007, 0.8341, 0.5458], ["Ga", 0.5007, 0.3338, 0.5453], ["Ga", 0.6674, 0.6671, 0.5456], ["Ga", 0.8331, 1.0, 0.5457], ["Ga", 0.6666, 0.1661, 0.5457], ["Ga", 0.8338, 0.5005, 0.5458], ["Ga", 0.0001, 0.8327, 0.5456], ["Ga", 0.9996, 0.3333, 0.5455], ["N", 0.0, 0.5, 0.5316], ["N", 0.1667, 0.8333, 0.5316], ["N", 0.0, 0.0, 0.5316], ["N", 0.1667, 0.3333, 0.5316], ["N", 0.3333, 0.6667, 0.5316], ["N", 0.3333, 0.1667, 0.5316], ["N", 0.5, 0.5, 0.5316], ["N", 0.6667, 0.8333, 0.5316], ["N", 0.5, 0.0, 0.5316], ["N", 0.6667, 0.3333, 0.5316], ["N", 0.8333, 0.6667, 0.5316], ["N", 0.8333, 0.1667, 0.5316], ["Ga", 0.0, 0.5, 0.4897], ["Ga", 0.1667, 0.8333, 0.4897], ["Ga", 0.0, 0.0, 0.4897], ["Ga", 0.1667, 0.3333, 0.4897], ["Ga", 0.3333, 0.6667, 0.4897], ["Ga", 0.3333, 0.1667, 0.4897], ["Ga", 0.5, 0.5, 0.4897], ["Ga", 0.6667, 0.8333, 0.4897], ["Ga", 0.5, 0.0, 0.4897], ["Ga", 0.6667, 0.3333, 0.4897], ["Ga", 0.8333, 0.6667, 0.4897], ["Ga", 0.8333, 0.1667, 0.4897], ["N", 0.1667, 0.6667, 0.476], ["N", 0.3333, 1.0, 0.476], ["N", 0.1667, 0.1667, 0.476], ["N", 0.3333, 0.5, 0.476], ["N", 0.5, 0.8333, 0.476], ["N", 0.5, 0.3333, 0.476], ["N", 0.6667, 0.6667, 0.476], ["N", 0.8333, 1.0, 0.476], ["N", 0.6667, 0.1667, 0.476], ["N", 0.8333, 0.5, 0.476], ["N", 0.0, 0.8333, 0.476], ["N", 1.0, 0.3333, 0.476], ["Ga", 0.1667, 0.6667, 0.4341], ["Ga", 0.3333, 1.0, 0.4341], ["Ga", 0.1667, 0.1667, 0.4341], ["Ga", 0.3333, 0.5, 0.4341], ["Ga", 0.5, 0.8333, 0.4341], ["Ga", 0.5, 0.3333, 0.4341], ["Ga", 0.6667, 0.6667, 0.4341], ["Ga", 0.8333, 1.0, 0.4341], ["Ga", 0.6667, 0.1667, 0.4341], ["Ga", 0.8333, 0.5, 0.4341], ["Ga", 0.0, 0.8333, 0.4341], ["Ga", 1.0, 0.3333, 0.4341], ["N", 0.0, 0.5, 0.4204], ["N", 0.1667, 0.8333, 0.4204], ["N", 0.0, 0.0, 0.4204], ["N", 0.1667, 0.3333, 0.4204], ["N", 0.3333, 0.6667, 0.4204], ["N", 0.3333, 0.1667, 0.4204], ["N", 0.5, 0.5, 0.4204], ["N", 0.6667, 0.8333, 0.4204], ["N", 0.5, 0.0, 0.4204], ["N", 0.6667, 0.3333, 0.4204], ["N", 0.8333, 0.6667, 0.4204], ["N", 0.8333, 0.1667, 0.4204], ["Ga", 0.0, 0.5, 0.3785], ["Ga", 0.1667, 0.8333, 0.3785], ["Ga", 0.0, 0.0, 0.3785], ["Ga", 0.1667, 0.3333, 0.3785], ["Ga", 0.3333, 0.6667, 0.3785], ["Ga", 0.3333, 0.1667, 0.3785], ["Ga", 0.5, 0.5, 0.3785], ["Ga", 0.6667, 0.8333, 0.3785], ["Ga", 0.5, 0.0, 0.3785], ["Ga", 0.6667, 0.3333, 0.3785], ["Ga", 0.8333, 0.6667, 0.3785], ["Ga", 0.8333, 0.1667, 0.3785], ["N", 0.1667, 0.6667, 0.3648], ["N", 0.3333, 1.0, 0.3648], ["N", 0.1667, 0.1667, 0.3648], ["N", 0.3333, 0.5, 0.3648], ["N", 0.5, 0.8333, 0.3648], ["N", 0.5, 0.3333, 0.3648], ["N", 0.6667, 0.6667, 0.3648], ["N", 0.8333, 1.0, 0.3648], ["N", 0.6667, 0.1667, 0.3648], ["N", 0.8333, 0.5, 0.3648], ["N", 0.0, 0.8333, 0.3648], ["N", 1.0, 0.3333, 0.3648], ["H", 0.3333, 1.0, 0.3429], ["H", 0.1667, 0.1667, 0.3429], ["H", 0.3333, 0.5, 0.3429], ["H", 0.5, 0.8333, 0.3429], ["H", 0.6667, 0.6667, 0.3429], ["H", 0.6667, 0.1667, 0.3429], ["H", 0.8333, 0.5, 0.3429], ["H", 0.0, 0.8333, 0.3429], ["H", 1.0, 0.3333, 0.3429], ["Ga", 0.9985, 0.5, 0.0006], ["Ga", 0.1643, 0.8323, 0.0008], ["Ga", 0.9991, 0.0011, 0.999], ["Ga", 0.1648, 0.3323, 0.0001], ["Ga", 0.3319, 0.6674, 0.9998], ["Ga", 0.3305, 0.1673, 0.9997], ["Ga", 0.4979, 0.4991, 0.0012], ["Ga", 0.6658, 0.8327, 0.9996], ["Ga", 0.5007, 0.9998, 0.9995], ["Ga", 0.6637, 0.3333, 0.9991], ["Ga", 0.8336, 0.6666, 0.0006], ["Ga", 0.83, 0.164, 0.9999], ["N", 0.1657, 0.6668, 0.0137], ["N", 0.3328, 0.9998, 0.0132], ["N", 0.1641, 0.1655, 0.0138], ["N", 0.3308, 0.5009, 0.0139], ["N", 0.4993, 0.8327, 0.0134], ["N", 0.4973, 0.3317, 0.0136], ["N", 0.6667, 0.6672, 0.0139], ["N", 0.8326, 0.999, 0.0133], ["N", 0.6646, 0.1659, 0.0136], ["N", 0.8321, 0.5001, 0.0139], ["N", 0.9999, 0.8356, 0.0136], ["N", 0.9976, 0.3319, 0.0134], ["Ga", 0.1667, 0.6666, 0.0556], ["Ga", 0.3337, 0.0003, 0.0552], ["Ga", 0.1662, 0.1663, 0.0554], ["Ga", 0.3328, 0.5002, 0.0555], ["Ga", 0.5, 0.8334, 0.0553], ["Ga", 0.4998, 0.3328, 0.0554], ["Ga", 0.6669, 0.6671, 0.0556], ["Ga", 0.8335, 1.0, 0.0553], ["Ga", 0.6663, 0.1666, 0.0552], ["Ga", 0.833, 0.4999, 0.0555], ["Ga", 1.0, 0.8341, 0.0555], ["Ga", 0.9997, 0.333, 0.0553], ["N", 0.0, 0.5, 0.0693], ["N", 0.1667, 0.8333, 0.0693], ["N", 0.0, 0.0, 0.0693], ["N", 0.1667, 0.3333, 0.0693], ["N", 0.3333, 0.6667, 0.0693], ["N", 0.3333, 0.1667, 0.0693], ["N", 0.5, 0.5, 0.0693], ["N", 0.6667, 0.8333, 0.0693], ["N", 0.5, 0.0, 0.0693], ["N", 0.6667, 0.3333, 0.0693], ["N", 0.8333, 0.6667, 0.0693], ["N", 0.8333, 0.1667, 0.0693], ["Ga", 0.0, 0.5, 0.1113], ["Ga", 0.1667, 0.8333, 0.1113], ["Ga", 0.0, 0.0, 0.1113], ["Ga", 0.1667, 0.3333, 0.1113], ["Ga", 0.3333, 0.6667, 0.1113], ["Ga", 0.3333, 0.1667, 0.1113], ["Ga", 0.5, 0.5, 0.1113], ["Ga", 0.6667, 0.8333, 0.1113], ["Ga", 0.5, 0.0, 0.1113], ["Ga", 0.6667, 0.3333, 0.1113], ["Ga", 0.8333, 0.6667, 0.1113], ["Ga", 0.8333, 0.1667, 0.1113], ["N", 0.1667, 0.6667, 0.125], ["N", 0.3333, 1.0, 0.125], ["N", 0.1667, 0.1667, 0.125], ["N", 0.3333, 0.5, 0.125], ["N", 0.5, 0.8333, 0.125], ["N", 0.5, 0.3333, 0.125], ["N", 0.6667, 0.6667, 0.125], ["N", 0.8333, 1.0, 0.125], ["N", 0.6667, 0.1667, 0.125], ["N", 0.8333, 0.5, 0.125], ["N", 0.0, 0.8333, 0.125], ["N", 1.0, 0.3333, 0.125], ["Ga", 0.1667, 0.6667, 0.1669], ["Ga", 0.3333, 1.0, 0.1669], ["Ga", 0.1667, 0.1667, 0.1669], ["Ga", 0.3333, 0.5, 0.1669], ["Ga", 0.5, 0.8333, 0.1669], ["Ga", 0.5, 0.3333, 0.1669], ["Ga", 0.6667, 0.6667, 0.1669], ["Ga", 0.8333, 1.0, 0.1669], ["Ga", 0.6667, 0.1667, 0.1669], ["Ga", 0.8333, 0.5, 0.1669], ["Ga", 0.0, 0.8333, 0.1669], ["Ga", 1.0, 0.3333, 0.1669], ["N", 0.0, 0.5, 0.1806], ["N", 0.1667, 0.8333, 0.1806], ["N", 0.0, 0.0, 0.1806], ["N", 0.1667, 0.3333, 0.1806], ["N", 0.3333, 0.6667, 0.1806], ["N", 0.3333, 0.1667, 0.1806], ["N", 0.5, 0.5, 0.1806], ["N", 0.6667, 0.8333, 0.1806], ["N", 0.5, 0.0, 0.1806], ["N", 0.6667, 0.3333, 0.1806], ["N", 0.8333, 0.6667, 0.1806], ["N", 0.8333, 0.1667, 0.1806], ["Ga", 0.0, 0.5, 0.2225], ["Ga", 0.1667, 0.8333, 0.2225], ["Ga", 0.0, 0.0, 0.2225], ["Ga", 0.1667, 0.3333, 0.2225], ["Ga", 0.3333, 0.6667, 0.2225], ["Ga", 0.3333, 0.1667, 0.2225], ["Ga", 0.5, 0.5, 0.2225], ["Ga", 0.6667, 0.8333, 0.2225], ["Ga", 0.5, 0.0, 0.2225], ["Ga", 0.6667, 0.3333, 0.2225], ["Ga", 0.8333, 0.6667, 0.2225], ["Ga", 0.8333, 0.1667, 0.2225], ["N", 0.1667, 0.6667, 0.2362], ["N", 0.3333, 1.0, 0.2362], ["N", 0.1667, 0.1667, 0.2362], ["N", 0.3333, 0.5, 0.2362], ["N", 0.5, 0.8333, 0.2362], ["N", 0.5, 0.3333, 0.2362], ["N", 0.6667, 0.6667, 0.2362], ["N", 0.8333, 1.0, 0.2362], ["N", 0.6667, 0.1667, 0.2362], ["N", 0.8333, 0.5, 0.2362], ["N", 0.0, 0.8333, 0.2362], ["N", 1.0, 0.3333, 0.2362], ["H", 0.3333, 1.0, 0.2581], ["H", 0.1667, 0.1667, 0.2581], ["H", 0.3333, 0.5, 0.2581], ["H", 0.5, 0.8333, 0.2581], ["H", 0.6667, 0.6667, 0.2581], ["H", 0.6667, 0.1667, 0.2581], ["H", 0.8333, 0.5, 0.2581], ["H", 0.0, 0.8333, 0.2581], ["H", 1.0, 0.3333, 0.2581], ["O", 0.0003, 0.9942, 0.6399], ["Sr", 0.17, 0.2302, 0.7278], ["O", 0.2205, 0.6711, 0.7516], ["Sc", 0.1706, 0.6702, 0.665], ["O", 0.3186, 0.9837, 0.851], ["O", 0.0299, 0.4556, 0.853], ["Sc", 0.4994, 0.3264, 0.6622], ["Sc", 0.1478, 0.6488, 0.9352], ["O", 0.8409, 0.336, 0.6854], ["Sc", 0.6734, 0.1668, 0.6676], ["Sc", 0.3458, 0.0007, 0.6936], ["O", 0.4043, 0.199, 0.8053], ["Sc", 0.8274, 0.0097, 0.9342], ["Sc", 0.1581, 0.8881, 0.8188], ["O", 0.9959, 0.004, 0.9584], ["Sr", 0.7227, 0.9156, 0.7384], ["O", 0.7636, 0.8228, 0.8448], ["Sc", 0.6644, 0.6466, 0.9399], ["Sc", 0.6999, 0.9317, 0.8146], ["Sc", 0.0266, 0.3091, 0.8259], ["O", 0.3389, 0.1748, 0.6386], ["O", 0.4534, 0.334, 0.852], ["O", 0.1644, 0.2946, 0.7992], ["Sc", 0.0493, 0.359, 0.89], ["O", 0.2783, 0.6188, 0.804], ["Sc", 0.2657, 0.2363, 0.8293], ["O", 0.1572, 0.8264, 0.9602], ["O", 0.0066, 0.4997, 0.6412], ["O", 0.6701, 0.8279, 0.6416], ["Sc", 0.9885, 0.8332, 0.9355], ["O", 0.6719, 0.3295, 0.6403], ["Sc", 0.1989, 0.8667, 0.8835], ["O", 0.3079, 0.1449, 0.9603], ["Sc", 0.4017, 0.7979, 0.7815], ["O", 0.1045, 0.0338, 0.8263], ["O", 0.0085, 0.6718, 0.6878], ["O", 0.6535, 0.5605, 0.739], ["O", 0.4929, 0.7233, 0.753], ["O", 0.8762, 0.1109, 0.8224], ["O", 0.8391, 0.167, 0.6414], ["O", 0.5078, 0.659, 0.917], ["O", 0.32, 0.9288, 0.792], ["O", 0.4821, 0.9797, 0.9597], ["O", 0.0004, 0.499, 0.9608], ["O", 0.0994, 0.7334, 0.8494], ["Sc", 0.7699, 0.2133, 0.7788], ["Sc", 0.497, 0.5205, 0.7609], ["Sc", 0.3309, 0.4981, 0.9386], ["O", 0.1359, 0.0393, 0.7638], ["Sr", 0.3142, 0.6634, 0.854], ["O", 0.8222, 0.1587, 0.9601], ["Sc", 0.9745, 0.5614, 0.8234], ["O", 0.5223, 0.193, 0.6904], ["Sc", 0.1737, 0.1606, 0.6613], ["O", 0.4253, 0.305, 0.7468], ["O", 0.1675, 0.3344, 0.6396], ["O", 0.1681, 0.9941, 0.9113], ["O", 0.7951, 0.5311, 0.8413], ["O", 0.1646, 0.0031, 0.6875], ["O", 0.02, 0.6984, 0.9077], ["O", 0.3218, 0.8397, 0.9118], ["Sc", 0.7871, 0.7039, 0.8119], ["Sc", 0.1717, 0.1804, 0.9343], ["O", 0.1915, 0.5269, 0.9098], ["O", 0.624, 0.997, 0.7801], ["Sc", 0.501, 0.8345, 0.9339], ["O", 0.835, 0.8356, 0.6876], ["O", 0.8084, 0.8691, 0.7877], ["O", 0.6666, 0.4851, 0.6853], ["O", 0.6074, 0.5368, 0.7992], ["Sc", 0.6555, 0.7689, 0.8831], ["O", 0.3153, 0.3463, 0.9115], ["Sc", 0.3376, 0.6429, 0.7213], ["O", 0.5004, 0.873, 0.8273], ["Sc", 0.3368, 0.4946, 0.6633], ["O", 0.1824, 0.3309, 0.9611], ["O", 0.6769, 0.3385, 0.9605], ["O", 0.8394, 0.6872, 0.9612], ["Sc", 0.6699, 0.6633, 0.6702], ["O", 0.1558, 0.8184, 0.6409], ["O", 0.4915, 0.6611, 0.6877], ["Sc", 0.5066, 0.8363, 0.6645], ["O", 0.3236, 0.6681, 0.9594], ["O", 0.6726, 0.9953, 0.6874], ["O", 0.6606, 0.2268, 0.8166], ["O", 0.1344, 0.2798, 0.8579], ["O", 0.0115, 0.167, 0.685], ["Sc", 0.3245, 0.993, 0.9419], ["O", 0.4992, 0.5138, 0.9623], ["Sc", 0.6127, 0.3705, 0.7266], ["Sc", 0.4772, 0.4547, 0.8845], ["Sr", 0.9706, 0.0259, 0.8678], ["O", 0.9799, 0.7239, 0.7987], ["O", 0.9708, 0.4111, 0.7946], ["O", 0.873, 0.3866, 0.9024], ["Sr", 0.0853, 0.7903, 0.7434], ["O", 0.3375, 0.6679, 0.6401], ["O", 0.6926, 0.2914, 0.753], ["O", 0.1838, 0.506, 0.6872], ["Sc", 0.9976, 0.0685, 0.7875], ["O", 0.4935, 0.6126, 0.8628], ["O", 0.3392, 0.8072, 0.6904], ["O", 0.5083, 0.5046, 0.6406], ["O", 0.5154, 0.0019, 0.6422], ["O", 0.3271, 0.9824, 0.7338], ["O", 0.6655, 0.8365, 0.9596], ["Sc", 0.1658, 0.4889, 0.7742], ["O", 0.8341, 0.8375, 0.9117], ["O", 0.6813, 0.5511, 0.9004], ["O", 0.2855, 0.466, 0.7445], ["O", 0.3313, 0.3262, 0.6833], ["O", 0.9184, 0.1481, 0.7603], ["O", 0.6582, 0.9355, 0.905], ["Sc", 0.8511, 0.5418, 0.8856], ["Sc", 0.5924, 0.3676, 0.8207], ["Sc", 0.8399, 0.0002, 0.6659], ["O", 0.8331, 0.6653, 0.6421], ["Sc", 0.3441, 0.1124, 0.765], ["O", 0.9915, 0.1668, 0.9108], ["Sc", 0.8287, 0.3317, 0.9436], ["Sc", 0.4765, 0.0456, 0.8222], ["Sc", 0.0058, 0.3338, 0.6675], ["Sc", 0.8407, 0.4997, 0.6664], ["Sc", 0.0058, 0.8333, 0.6664]]}, "definitions": "The barrier for holes is the channel's valence edge less the insulator's, and that for electrons is the insulator's conduction edge less the channel's. By our own rule, the glass's valence edge passes over one filled level for every 20 anions, which in oxides usually puts it 0.2 to 0.7 eV under the highest, and with nitrogen can put it further. Its conduction edge passes over up to as many empty levels that are spread over fewer than ten atoms.", "run_times": ["r²SCAN and HSE06 on the channel's crystal (4 atoms): 11 s on 16 vCPUs (Intel Xeon).", "melt, quench and vibrations of the glass with PET-MAD, 6 runs (103 atoms): 1,212 to 1,484 s each on 4 vCPUs (Intel Xeon).", "r²SCAN relaxation of the glass in the DFT code, 6 runs (103 atoms): 167 to 566 s each on 16 vCPUs (AMD EPYC, Intel Xeon).", "levels of the glass in the DFT code, once with HSE06 and twice with dielectric-dependent PBE0, 6 runs (103 atoms): 235 to 528 s each on 16 vCPUs (AMD EPYC, Intel Xeon).", "melt and quench of the insulator on the channel with PET-MAD, 10 runs (292 atoms): 839 to 3,001 s each on 16 vCPUs (AMD EPYC, Intel Xeon).", "r²SCAN relaxation of the stack in the DFT code, 10 runs (382 atoms): 381 to 1,283 s each on 16 vCPUs (AMD EPYC, Intel Xeon)."]}